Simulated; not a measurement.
{"formula": "Cs2KAg3As2", "space_group": "R-3m", "property": "relaxed structure and formation energy", "method": {"name": "r²SCAN+rVV10", "program": "dft"}, "notes": ["A learned potential took the relaxation's first steps, and DFT finished it. No distortion of lower symmetry was looked for, except any that an order of spins or orbitals brings, so the crystal may be unstable against one.", "The hull is built from a list of measured and predicted phases of these elements, in the same method. Most of those were relaxed by a learned potential and then loosely by DFT, which in a few left the potential's cell as it was.", "In our tests the cohesive energies of 22 transition metals missed by 0.4 eV per atom on average, and a compound carries its elements' errors in proportion.", "The formation energy is relative to bcc Cs, bcc K, fcc Ag and grey As.", "Our list of phases has no other structure of this formula, so none was compared.", "The gap in r²SCAN+rVV10 is typically 20 to 30% too narrow, by our tests."], "structure": {"cell": {"a": 6.313, "c": 21.737}, "sites": [["Cs", "6c", 0, 0, 0.4095], ["K", "3a", 0, 0, 0], ["Ag", "9d", 0.5, 0, 0.5], ["As", "6c", 0, 0, 0.2481]], "relaxed_in": "r²SCAN+rVV10", "before_relaxation": {"source": "a calculated one, made by putting other elements into a structure from the Materials Project or the Crystallography Open Database and relaxing it with the learned potential PET-OMat", "space_group": "R-3m", "cell": {"a": 6.569, "c": 21.779}, "sites": [["Cs", "6c", 0, 0, 0.4081], ["K", "3a", 0, 0, 0], ["Ag", "9d", 0.5, 0, 0.5], ["As", "6c", 0, 0, 0.2453]]}}, "values": {"formation_energy_eV_per_atom": -0.383, "energy_above_hull_meV_per_atom": 64, "cohesive_energy_eV_per_atom": 2.65, "band_gap_eV": 1.63, "gap_is_direct": false, "least_direct_gap_eV": 1.9, "density_g_per_cm3": 5.17, "volume_Å3_per_atom": 31.26, "magnetic_order": "none", "dimensions_of_bonding": 3, "is_polar": false, "nearest_neighbours_Å": {"Ag–As": 2.54, "Cs–As": 3.51, "Cs–K": 4.0}, "neighbours": {"Cs": "4 As (1 at 3.51 and 3 at 3.65 Å), 6 Ag at 3.72 Å, 1 Cs at 3.94 Å and 3 K at 4.00 Å", "K": "6 Cs at 4.00 Å, 6 Ag at 4.06 Å and 6 As at 4.09 Å [KAs₆ octahedron, angles 79 to 101°]", "Ag": "2 As at 2.54 Å (180° apart), 4 Ag at 3.16 Å, 4 Cs at 3.72 Å and 2 K at 4.06 Å", "As": "3 Ag at 2.54 Å, 4 Cs (1 at 3.51 and 3 at 3.65 Å) and 3 K at 4.09 Å"}, "lowest_mixture_of_other_formulas": [{"formula": "Cs3Ag3As2", "space_group": "R-3m", "share_of_atoms": 0.5, "formation_energy_eV_per_atom": -0.444, "structure_is_by_analogy": true}, {"formula": "CsK2Ag3As2", "space_group": "R-3m", "share_of_atoms": 0.5, "formation_energy_eV_per_atom": -0.452, "structure_is_from": "OQMD"}], "energy_above_that_mixture_meV_per_atom": 64}, "notes_on_the_results": {"notes": ["No moments survive from a start with parallel spins.", "The band gap is indirect, from a point near k = (0.19, 0.41, 1) to the zone-boundary point k = (0, 0, 1.5). The least direct gap lies at the zone-boundary point k = (0, 0, 1.5). Here k is in the reciprocal axes of the conventional cell."], "on_the_method": {"known_error": "On compounds with a large volume per atom in our tests, it missed measured formation enthalpies by 0.06 eV per atom and volumes by 1.7% on average. Its competing phases and elements may have used any of our builds. Put on one zero, their energies agreed within 0.13 meV per atom in nine of ten, but about one magnetic run in fifty ended in another state."}}, "run_times": {"relaxation_and_ground_state": ["The learned potential PET-MAD, first guess at the structure, which DFT may not use (8 atoms): 7 s on 4 vCPUs (Intel Xeon).", "r²SCAN+rVV10 single point, 2 runs (8 atoms): 13 s (50 k-points, spin-polarised) and 14 s (196 k-points) on 4 vCPUs (Intel Xeon).", "r²SCAN+rVV10 relaxation (8 atoms, 50 k-points, 5 steps): 12 s on 4 vCPUs (Intel Xeon).", "r²SCAN+rVV10 single point with band energies, 2 runs (8 atoms, 50 k-points): 13 s (bands at 35 k-points) and 17 s (bands at 49 k-points) on 4 vCPUs (Intel Xeon).", "Together these used 5.1 vCPU-minutes."]}}